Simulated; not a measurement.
{"film": "amorphous ZnSnO₃", "guest": "Ba", "charge": "+2", "method": "Plane-wave PAW DFT in our DFT code, at Γ, in fixed periodic cells with one added atom of the guest. Many starts were proposed by a learned potential, and r²SCAN found every structure here, with a cutoff of 330 eV, coarse grids and a held total spin. Energies are single points at those structures, with a free spin and the program's search for lower electronic states, in r²SCAN, r²SCAN+rVV10 and PBEsol at 570 eV, and in HSE06 and DD-PBE0 at 510 eV. (The cutoffs are smooth, and the program's warnings quote their upper ends, 10% higher.) Another method may prefer another site, spin or path than r²SCAN's. DD-PBE0 is PBE0 with 1/ε∞ of exact exchange, here 0.24. A full shell with a wide gap was tested for a magnetic state only in r²SCAN. There is no spin–orbit coupling, and no thermal or zero-point term. A cell's highest filled and lowest empty Kohn–Sham levels are given where they lie at the guest, shifted for its images, which can put them outside the gap.", "cells": "The film is modelled by 6 periodic cells, with no surface, which were chosen from 8 for a low energy and a wide gap. First the learned potential PET-MAD-S 1.6 quenched them from the melt at a median rate of about 60 K/ps, with springs to keep hot anions from pairing. r²SCAN, in an earlier build of our DFT code, then aged each by keeping whichever of over 100 local disturbances lowered it, and r²SCAN+rVV10 relaxed it to zero stress. This record uses 2 of them.", "check_against_measurements": "This film and charge haven't been checked. In the method's main check, which it missed, singly charged ions' barriers in SiO₂ and As₂Se₃ were about a quarter too low. Six looser comparisons were from 56% too low to 31% too high, and four disputed or doubtful measurements were missed by factors of 2 to 9.", "known_errors": "Cells' barriers scatter by a median 21% of their mean. A missed chain leaves a barrier too high, and a missed site too low. Searched twice as hard from another seed, 11 barriers under 2.8 eV moved by a mean of 7% (37% at worst). Higher ones are usually too high: 11 moved by a mean of 12% (39% at worst), mostly downwards. The RPA, at r²SCAN's structures, differed from 113 full shells' barriers by a mean of 4%, and VASP's r²SCAN from 14 barriers by 1%. In cells four times as large, 9 barriers at charge +1 moved by a mean of 1.4%, and 3 other saddles weren't found again. Real films have rarer and deeper traps, and other defects, than a few small cells do.", "film_alone": {"atoms_in_a_cell": {"O": 63, "Sn": 21, "Zn": 21}, "density_g_per_cm3": 6.42, "r²SCAN_permittivity_at_Γ_as_a_median_of_three_cells": {"static": 15.03, "optical": 4.12}, "gap_at_Γ_eV": {"r²SCAN": 1.27, "r²SCAN+rVV10": 1.23, "PBEsol": 0.72, "HSE06": 2.41, "DD-PBE0": 3.04}}, "definitions": "A cell's barrier is the highest top on the lowest chain of hops found that takes the guest from its lowest site to a site at least 10 Å away, and counts from the lowest site. The search, in r²SCAN, pulled the guest from the low sites in many directions, ran elastic bands between some of them, converged the saddles that mattered, and relaxed to both sides of each. The other methods were run only at the first site and r²SCAN's one or two highest tops, so they can miss their own highest. It's that atom's own barrier, with no field and no other defect. The charge is the whole cell's, and the barrier has no correction for its images. The film's strain energy is that of its atoms as they stand, with the guest taken away, over the untouched film. Its lasting change compares the last site with the first, each emptied and relaxed. Two of the film's atoms count as bonded up to 0.33 Å over their covalent radii's sum, unless both are Si, Ge, B or P and they share two or more N, O or C neighbours. A bond is listed as broken or made only if their distance also changes by over 0.5 Å, and a metal's contacts with metals, Si or Ge aren't listed.", "this_charge's_mean_energy_over_the_stablest_at_mid-gap_eV": {"r²SCAN": 0.0, "HSE06": 0.0}, "mean_barrier_eV": {"r²SCAN": 3.54, "r²SCAN+rVV10": 3.54, "PBEsol": 3.24, "HSE06": 3.57, "DD-PBE0": 3.57}, "methods_spread_percent_of_r²SCAN's": 9, "methods_agree_on_the_cells'_order": true, "rates": {"about": "log₁₀ of the rate a second of such a move, from each method's mean barrier, with an assumed prefactor of 10¹³ a second, no field, and the film and the charge unchanged. An error of 0.2 eV is 1.5 powers of ten at 400 °C.", "100 °C": {"r²SCAN": -34.8, "r²SCAN+rVV10": -34.8, "PBEsol": -30.8, "HSE06": -35.2, "DD-PBE0": -35.2, "r²SCAN's_slowest_and_fastest_cells": [-39.0, -30.8]}, "400 °C": {"r²SCAN": -13.5, "r²SCAN+rVV10": -13.5, "PBEsol": -11.3, "HSE06": -13.7, "DD-PBE0": -13.7, "r²SCAN's_slowest_and_fastest_cells": [-15.8, -11.3]}}, "by_cell": {"cell 1": {"search": "6 paths that a learned potential proposed, 522 pulls and 21 bands met 241 sites and 73 converged saddles, in 29,220 force calls, of which the last 5,797 gained little or nothing.", "barrier_eV": {"r²SCAN": 3.85, "r²SCAN+rVV10": 3.86, "PBEsol": 3.62, "HSE06": 3.75, "DD-PBE0": 3.76, "r²SCAN in VASP 6.6.1": 3.87}, "r²SCAN": {"lowest_site": {"film's_bonds_changed": {"broken": {"Sn–O": 3, "Zn–O": 10}, "made": {"Zn–O": 10, "Sn–O": 3}}, "neighbours_Å": "O 2.62, O 2.67, O 2.70, O 2.71, O 2.74, O 2.88, O 2.92, O 2.97, O 3.10, O 3.22", "guest's_Bader_charge_e": 1.61, "cell's_moment_μB": 0, "film's_strain_energy_eV": 3.51, "atoms_within_3.6_Å_of_the_guest_xyz": "O 1.02 2.42 -0.06; O -1.54 1.72 -1.33; O 2.66 0.09 -0.44; O -1.71 -1.35 1.61; O 0.97 -1.84 1.78; O 1.39 -1.89 -1.67; O -2.71 -0.70 -0.84; O -0.59 0.60 2.84; O 0.78 0.80 -2.89; O 2.16 0.96 2.18; Zn -2.39 0.40 2.14; Zn 0.01 2.64 -2.03; Sn 2.42 -0.30 -2.35; O -0.86 -3.26 -0.55; Zn -2.44 0.34 -2.41; Sn 2.97 1.86 0.50; Sn -0.47 -1.46 3.21"}, "highest_top": {"distance_from_the_lowest_site_Å": 8.4, "film's_bonds_changed_since_then": {"broken": {"Sn–O": 6, "Zn–O": 15}, "made": {"Sn–O": 6, "Zn–O": 13}}, "neighbours_Å": "O 2.34, O 2.36, O 2.58, O 2.71, O 2.89, O 2.92, O 3.14", "guest's_Bader_charge_e": 1.57, "cell's_moment_μB": 0, "film's_strain_energy_eV": 5.87, "atoms_within_3.6_Å_of_the_guest_xyz": "O 1.90 -1.11 0.80; O -2.34 -0.19 0.26; O -0.94 2.36 -0.39; O -1.30 0.28 -2.36; O 2.57 1.33 0.00; O -0.47 -2.57 -1.29; O -1.33 0.01 2.84; Zn -0.09 1.81 -2.60; Zn 1.18 -2.65 1.42; Sn -2.79 1.65 -0.30; Zn 2.46 1.23 -1.93; Sn 2.93 0.31 1.64; O 2.55 -0.83 -2.39; O 1.28 2.89 -1.72"}, "hops": [{"top_eV": 3.62, "top_is": "the highest point of a pull or a band, as no saddle converged", "neighbours_at_the_top_Å": "O 2.44, O 2.47, O 2.49, O 2.54, Zn 2.60, O 2.63, O 2.77, O 2.81", "next_site_eV": 1.01, "neighbours_there_Å": "O 2.53, O 2.62, O 2.65, O 2.70, O 2.77, O 2.79, O 2.84, Zn 2.93, O 2.99, O 3.37", "guest_moves_Å": 0.7, "film's_largest_move_Å": 1.4}, {"top_eV": 3.48, "neighbours_at_the_top_Å": "O 2.41, O 2.50, O 2.57, O 2.63, O 2.68, O 2.74", "next_site_eV": 2.34, "neighbours_there_Å": "O 2.46, O 2.47, O 2.58, O 2.65, O 2.66, O 2.71, Zn 2.88, O 3.25, O 3.30", "guest_moves_Å": 4.3, "film's_largest_move_Å": 4.8, "lesser_sites_passed": 10}, {"top_eV": 3.59, "neighbours_at_the_top_Å": "O 2.45, O 2.50, O 2.50, O 2.64, O 2.89, O 2.92, O 3.16, O 3.19, O 3.36", "next_site_eV": 1.65, "neighbours_there_Å": "O 2.49, O 2.53, O 2.63, O 2.63, O 2.70, O 2.71, O 2.79, O 2.91, O 3.18", "guest_moves_Å": 4.7, "film's_largest_move_Å": 2.2, "lesser_sites_passed": 5}, {"top_eV": 3.57, "neighbours_at_the_top_Å": "O 2.47, O 2.48, O 2.48, O 2.79, O 2.80, O 2.86, Zn 3.11, O 3.30, O 3.31, O 3.38", "next_site_eV": 2.34, "neighbours_there_Å": "O 2.44, O 2.47, O 2.54, O 2.64, O 2.71, O 2.84, O 3.14", "guest_moves_Å": 3.3, "film's_largest_move_Å": 2.1, "lesser_sites_passed": 2}, {"top_eV": 3.85, "neighbours_at_the_top_Å": "O 2.34, O 2.36, O 2.58, O 2.71, O 2.89, O 2.92, O 3.14", "next_site_eV": 1.17, "neighbours_there_Å": "O 2.47, O 2.49, O 2.57, O 2.67, O 2.75, O 2.78, O 2.80, O 2.88", "guest_moves_Å": 2.6, "film's_largest_move_Å": 3.7, "lesser_sites_passed": 4}, {"top_eV": 3.7, "neighbours_at_the_top_Å": "O 2.38, O 2.54, O 2.55, O 2.76, O 2.86, O 3.03, O 3.30, O 3.33, O 3.37", "next_site_eV": 2.93, "neighbours_there_Å": "O 2.48, O 2.56, O 2.61, O 2.63, O 2.69, O 2.69, O 3.27", "guest_moves_Å": 2.5, "film's_largest_move_Å": 1.8, "lesser_sites_passed": 1}], "film's_bonds_changed_at_the_end": {"broken": {"Sn–O": 9, "Zn–O": 13}, "made": {"Sn–O": 9, "Zn–O": 15}}, "lasting_change_in_the_film_eV": 1.3}}, "cell 2": {"search": "8 paths that a learned potential proposed, 335 pulls and 11 bands met 163 sites and 50 converged saddles, in 16,190 force calls, of which the last 4,748 gained little or nothing.", "barrier_eV": {"r²SCAN": 3.24, "r²SCAN+rVV10": 3.22, "PBEsol": 2.86, "HSE06": 3.39, "DD-PBE0": 3.39}, "r²SCAN": {"lowest_site": {"film's_bonds_changed": {"broken": {"Sn–O": 3, "Zn–O": 8}, "made": {"Sn–O": 2, "Zn–O": 9}}, "neighbours_Å": "O 2.54, O 2.56, O 2.63, O 2.67, O 2.71, O 2.74, O 2.94, O 3.08, O 3.26", "guest's_Bader_charge_e": 1.57, "cell's_moment_μB": 0, "film's_strain_energy_eV": 2.49, "atoms_within_3.6_Å_of_the_guest_xyz": "O -1.44 1.53 1.43; O 0.47 0.40 -2.49; O -1.91 -1.30 -1.26; O -1.35 -1.44 1.80; O 1.97 -1.43 1.20; O 2.18 1.66 0.08; O 0.16 2.71 -1.13; O 1.43 -2.26 -1.54; Zn 0.48 -2.23 2.11; Zn 2.66 0.40 1.60; Sn 1.84 1.81 -1.89; O 1.26 0.90 2.87; Sn -2.53 -2.32 0.35; Zn -3.00 0.31 -1.74"}, "highest_top": {"distance_from_the_lowest_site_Å": 9.6, "film's_bonds_changed_since_then": {"broken": {"Sn–O": 7, "Zn–O": 21}, "made": {"Sn–O": 11, "Zn–O": 18}}, "neighbours_Å": "O 2.42, O 2.49, O 2.56, O 2.93, O 2.98, O 3.15, O 3.19, O 3.32", "guest's_Bader_charge_e": 1.61, "cell's_moment_μB": 0, "film's_strain_energy_eV": 6.0, "atoms_within_3.6_Å_of_the_guest_xyz": "O -2.17 -0.03 -1.07; O 0.19 0.67 2.39; O 1.50 -0.06 -2.07; O 0.99 -2.76 -0.05; O 2.78 0.63 0.87; Zn -1.80 0.74 2.27; Zn 1.51 -2.06 -1.76; O 1.16 2.84 0.71; O -0.36 -1.94 -2.50; Zn 3.01 0.56 -1.01; O -1.78 -2.80 -0.17; O -2.95 -0.62 1.59; Zn 0.02 -0.07 -3.43; Sn 1.87 1.79 2.26; O -0.97 2.92 -1.63; Sn -2.37 -1.76 -1.94"}, "hops": [{"top_eV": 1.87, "neighbours_at_the_top_Å": "O 2.44, O 2.54, O 2.56, O 2.57, O 3.02, O 3.14, O 3.21", "next_site_eV": 1.39, "neighbours_there_Å": "O 2.47, O 2.53, O 2.56, O 2.82, O 2.83, O 2.90, O 2.94, O 3.21", "guest_moves_Å": 3.7, "film's_largest_move_Å": 3.6, "lesser_sites_passed": 2}, {"top_eV": 1.81, "neighbours_at_the_top_Å": "O 2.47, O 2.50, O 2.57, O 2.69, O 2.88, O 2.91, O 2.93, O 3.11", "next_site_eV": 0.5, "neighbours_there_Å": "O 2.48, O 2.48, O 2.58, O 2.69, O 2.84, O 3.06, O 3.06, O 3.22", "guest_moves_Å": 0.1, "film's_largest_move_Å": 3.1, "lesser_sites_passed": 1}, {"top_eV": 2.75, "neighbours_at_the_top_Å": "O 2.45, O 2.58, O 2.60, O 2.61, Zn 2.69, O 2.72, Zn 2.86, O 2.89, O 3.28, O 3.31, O 3.32", "next_site_eV": 1.25, "neighbours_there_Å": "O 2.42, O 2.52, O 2.52, O 2.58, O 2.77, O 2.88, O 3.04, O 3.36", "guest_moves_Å": 0.6, "film's_largest_move_Å": 3.2, "lesser_sites_passed": 3}, {"top_eV": 2.51, "neighbours_at_the_top_Å": "O 2.49, O 2.57, O 2.57, O 2.63, O 2.77, O 2.81, Zn 2.92, Zn 2.93, O 3.16", "next_site_eV": 1.53, "neighbours_there_Å": "O 2.48, O 2.58, O 2.58, O 2.59, O 2.65, O 2.72, O 2.88", "guest_moves_Å": 1.9, "film's_largest_move_Å": 2.5, "lesser_sites_passed": 5}, {"top_eV": 2.82, "neighbours_at_the_top_Å": "O 2.36, O 2.38, O 2.41, O 2.65, O 3.04, O 3.16, O 3.20", "next_site_eV": 1.42, "neighbours_there_Å": "O 2.45, O 2.47, O 2.53, O 2.70, O 2.72, O 2.81, O 2.90, O 2.96", "guest_moves_Å": 3.5, "film's_largest_move_Å": 2.5, "lesser_sites_passed": 4}, {"top_eV": 3.24, "neighbours_at_the_top_Å": "O 2.42, O 2.49, O 2.56, O 2.93, O 2.98, O 3.15, O 3.19, O 3.32", "next_site_eV": 2.56, "neighbours_there_Å": "O 2.44, O 2.50, O 2.56, O 2.58, O 2.74, O 3.02, O 3.26", "guest_moves_Å": 2.6, "film's_largest_move_Å": 3.2, "lesser_sites_passed": 2}], "film's_bonds_changed_at_the_end": {"broken": {"Sn–O": 7, "Zn–O": 20}, "made": {"Sn–O": 10, "Zn–O": 18}}, "lasting_change_in_the_film_eV": 0.23}}}, "doubts": ["Some of these results are doubtful; see the notes after them."], "notes_on_the_results": {"doubts": ["In cell 1 the guest leaves the film damaged, so a lower way probably exists, which may be a collective one."]}, "run_times": ["further relaxations at one charge, in r²SCAN at the searches' cutoff, in our DFT code, 2 runs (106 atoms): 78 to 86 s each on one H100.", "a stretch of the search for hops, in r²SCAN at the searches' cutoff, in our DFT code, 6 runs (106 atoms): 340 to 1,349 s each on one H100.", "searches for saddles and their ends with a learned potential, and not DFT, 4 runs (106 atoms): 223 to 693 s each on one shared H100.", "saddles from proposed paths, in r²SCAN at the searches' cutoff, in our DFT code, 2 runs (106 atoms): 141 to 186 s each on one H100.", "bands that could complete a lower chain, in r²SCAN at the searches' cutoff, in our DFT code, 2 runs (106 atoms): 33 to 44 s each on one H100.", "single points in r²SCAN, with the search for lower states, in our DFT code, 8 runs (105 to 106 atoms): 124 to 445 s each on 8 vCPUs (AMD EPYC 9755).", "single points in r²SCAN, then r²SCAN+rVV10, then PBEsol, with the search for lower states, in our DFT code, 5 runs (106 atoms): 86 to 227 s each on 8 vCPUs (AMD EPYC 9755).", "single points in HSE06, then DD-PBE0, with the search for lower states, in our DFT code, 5 runs (106 atoms): 15 to 39 s each on one H100.", "relaxations of the film with the guest taken out, in r²SCAN at the searches' cutoff, in our DFT code, 2 runs (105 atoms): 474 to 632 s each on 4 vCPUs (AMD EPYC 9755)."]}